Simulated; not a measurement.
{"formula": "Ba2LaFeO6", "space_group": "Fm-3m", "property": "band gap and magnetic moments under pressure", "method": {"name": "r²SCAN+U (U = 2.5 eV on Fe), from cells of slightly less and more volume with the shape and atoms relaxed, at 0 K", "program": "dft", "known_error": "In our tests of r²SCAN on nine mostly stiff crystals without moments, the gap's dE/d ln V was on average 1.0 eV from the measured one and its dE/dP 7 meV per GPa, though a soft crystal's error per GPa can be many times that, and those tests say nothing of a magnet's slopes."}, "notes": ["The remaining notes are on the crystal's structure and ground state.", "In our tests on oxides, the gap in r²SCAN with a U missed measured ones by 0.5 eV on average, and was about as often too wide as too narrow.", "r²SCAN+U can choose the wrong magnetic order, or give one to a crystal that really has none."], "caution": "The crystal's structure or ground state is in some doubt; see the notes after the results.", "structure": {"cell": {"a": 8.406}, "sites": [["Ba", "8c", 0.25, 0.25, 0.25], ["La", "4a", 0, 0, 0], ["Fe", "4b", 0.5, 0.5, 0.5], ["O", "24e", 0.2767, 0, 0]], "relaxed_in": "r²SCAN+U (U = 2.5 eV on Fe)", "starting_structure": "a calculated one from the Alexandria database"}, "values": {"gap_slope_with_pressure_meV_per_GPa": 44.8, "gap_slope_with_log_volume_eV": -5.87, "least_direct_gap_slope_with_log_volume_eV": -5.87, "log_moment_slope_with_log_volume": 0.67, "hydrostatic_bulk_modulus_GPa": 131}, "ground_state": {"method": "r²SCAN+U", "program": "dft", "energy_above_hull_meV_per_atom": 39, "band_gap_eV": 1.58, "magnetic_order": "antiferromagnetic"}, "notes_on_the_results": {"notes": ["With 2% less and more volume (steps of 0.02 in ln V), and the shape and atoms relaxed, in the same magnetic order, the pressure changes by +2.74 and −2.50 GPa, which is a bulk modulus of 131 GPa.", "The r²SCAN+U gap changes by +119 meV when squeezed and by −116 meV when stretched, so dE/d ln V is −5.87 eV and dE/dP is 44.8 meV per GPa.", "The gap stays direct, so the least direct gap has nearly the same slope.", "The integral of the spin density's size, which is 0.38 μB per atom, changes by −1.30% when squeezed and by +1.40% when stretched, so d ln m/d ln V is 0.67.", "The remaining notes are on the crystal's structure and ground state.", "In rougher runs, whose k-points may differ, another magnetic order lies only 1.1 meV per Fe above the one that is given, and has a gap in r²SCAN+U that is about 0.5 eV narrower."]}, "run_times": {"this_property": ["r²SCAN+U relaxation in a fixed cell, 5 runs (20 atoms, 196 k-points, spin-polarised): from 16 s (1 step) to 31 s (4 steps) on 16 vCPUs (AMD EPYC), summing to 1.9 min.", "r²SCAN+U single point with band energies, 3 runs (20 atoms, 196 k-points, bands at 20 k-points, spin-polarised): 17 to 19 s each on 16 vCPUs (AMD EPYC), summing to 53 s.", "Together these used 45 vCPU-minutes."]}}